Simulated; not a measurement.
{"formula": "Ba3Ca13", "space_group": "Amm2", "property": "relaxed structure and formation energy", "method": {"name": "r²SCAN", "program": "dft", "known_error": "On alloys and other crystals with few anions or none in our tests, it missed measured formation enthalpies by 0.05 eV per atom and volumes by 1.5% on average. Its competing phases and elements may have used any of our builds. Put on one zero, their energies agreed within 0.13 meV per atom in nine of ten, but about one magnetic run in fifty ended in another state."}, "notes": ["A learned potential took the relaxation's first steps, and DFT finished it. No distortion of lower symmetry was looked for, except any that an order of spins or orbitals brings, so the crystal may be unstable against one.", "The hull is built from a list of measured and predicted phases of these elements, in the same method. Most of those were relaxed by a learned potential and then loosely by DFT, which in a few left the potential's cell as it was.", "The states at the Fermi level are averaged over about 0.1 eV.", "A label such as Ba1 counts that element's sites, in the structure's order.", "The formation energy is relative to bcc Ba and fcc Ca.", "Our list of phases has no other structure of this formula, so none was compared."], "caution": "Some of these results are doubtful; see the notes after them.", "values": {"formation_energy_eV_per_atom": 0.024, "energy_above_hull_meV_per_atom": 24, "cohesive_energy_eV_per_atom": 2.05, "band_gap_eV": 0.0, "states_at_fermi_level_per_eV_per_atom": 0.96, "unenhanced_sommerfeld_coefficient_mJ_per_K2_per_mol_of_atoms": 2.26, "density_g_per_cm3": 2.06, "volume_Å3_per_atom": 46.99, "magnetic_order": "ferromagnetic", "kind_of_order_is_decided_in_this_method": false, "net_moment_μB_per_formula_unit": 0.58, "dimensions_of_bonding": 3, "is_polar": true, "nearest_neighbours_Å": {"Ca–Ca": 3.87, "Ba–Ca": 3.99}, "neighbours": {"Ba1": "10 Ca at 4.05 to 4.23 Å and 2 Ba at 4.09 Å [cuboctahedron]", "Ba2": "11 Ca at 3.99 to 4.23 Å and 1 Ba at 4.09 Å [cuboctahedron]", "Ca1 and Ca3": "10 Ca at 3.93 to 4.34 Å and 2 Ba at 4.05 to 4.07 Å [cuboctahedron]", "Ca2 and Ca6": "10 Ca at 3.87 to 4.34 Å and 2 Ba at 3.99 to 4.02 Å [cuboctahedron]", "Ca4": "11 Ca at 3.87 to 4.26 Å and 1 Ba at 4.05 Å [cuboctahedron]", "Ca5": "8 Ca at 3.96 to 4.28 Å and 4 Ba (2 at 4.10, 1 at 4.13 and 1 at 4.23 Å) [cuboctahedron]", "Ca7": "9 Ca at 3.91 to 4.26 Å and 3 Ba (1 at 4.08, 1 at 4.13 and 1 at 4.23 Å) [cuboctahedron]"}, "lowest_mixture_of_other_formulas": [{"formula": "Ca", "share_of_atoms": 0.812}, {"formula": "Ba", "share_of_atoms": 0.188}], "energy_above_that_mixture_meV_per_atom": 24}, "structure": {"cell": {"a": 10.757, "b": 11.811, "c": 11.837}, "sites": [["Ba", "2a", 0, 0, 0], ["Ba", "4c", 0.2575, 0, 0.2538], ["Ca", "2a", 0, 0, 0.5061], ["Ca", "2b", 0.5, 0, 0.5093], ["Ca", "2b", 0.5, 0, 0.9917], ["Ca", "4c", 0.2529, 0, 0.7468], ["Ca", "4d", 0, 0.244, 0.7501], ["Ca", "4e", 0.5, 0.241, 0.7513], ["Ca", "8f", 0.2566, 0.2457, 0.5017]], "relaxed_in": "r²SCAN", "before_relaxation": {"source": "a calculated one from the Alexandria database", "space_group": "Amm2", "cell": {"a": 10.892, "b": 11.533, "c": 11.613}, "sites": [["Ba", "2a", 0, 0, 0], ["Ba", "4c", 0.2559, 0, 0.2591], ["Ca", "2a", 0, 0, 0.5137], ["Ca", "2b", 0.5, 0, 0.5146], ["Ca", "2b", 0.5, 0, 0.9954], ["Ca", "4c", 0.2535, 0, 0.7512], ["Ca", "4d", 0, 0.2423, 0.7546], ["Ca", "4e", 0.5, 0.2401, 0.7558], ["Ca", "8f", 0.2565, 0.2457, 0.5062]]}}, "notes_on_the_results": {"notes": ["The relaxed crystal is itself among the listed phases, one from Alexandria.", "The magnetic order is undecided, since no order with opposed spins was tried. DFT often gives a metal weak moments that the real one lacks, so this one's may not be real."]}, "run_times": {"relaxation_and_ground_state": ["The learned potential PET-MAD, first guess at the structure, which DFT may not use (16 atoms): 11 s on 4 vCPUs (Intel Xeon).", "r²SCAN single point, 2 runs (16 atoms): 27 s (54 k-points, light settings) and 2.6 min (16 k-points, spin-polarised) on 4 vCPUs (AMD EPYC).", "r²SCAN single point, 2 runs (16 atoms, 54 k-points, spin-polarised, light settings): 52 to 98 s each on 16 vCPUs (AMD EPYC).", "r²SCAN relaxation, 4 runs (16 atoms): from 41 s (72 k-points, 6 steps) to 11 min (72 k-points, spin-polarised, 14 steps) on 16 vCPUs (AMD EPYC), summing to 17 min.", "r²SCAN single point with band energies (16 atoms, 144 k-points, bands at 76 k-points, spin-polarised): 4.6 min on 16 vCPUs (AMD EPYC).", "Together these used 6.6 vCPU-hours."]}}